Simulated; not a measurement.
{"formula": "Rb2KMoF6", "space_group": "Fm-3m", "property": "relaxed structure and formation energy", "method": {"name": "r²SCAN+U (U = 2.7 eV on Mo)", "program": "dft", "known_error": "On oxides and halides with a U in our tests, it missed measured formation enthalpies by 0.03 eV per atom and volumes by 1% on average. Its competing phases and elements may have used one too. Put on one zero, their energies agreed within 0.13 meV per atom in nine of ten, but about one magnetic run in fifty ended in another state."}, "notes": ["A learned potential took the relaxation's first steps, and DFT finished it. No distortion of lower symmetry was looked for, except any that an order of spins or orbitals brings, so the crystal may be unstable against one.", "The hull is built from a list of measured and predicted phases of these elements, in the same method. Most of those were relaxed by a learned potential and then loosely by DFT, which in a few left the potential's cell as it was.", "The energies of the metals with a U, and of O₂, F₂ and Cl₂, each have a shift that is fitted to measured formation enthalpies.", "In our tests on fluorides of Cr and Co, the method favoured the metal's higher valence by about 0.2 eV per metal atom, which bears on the energy above the hull.", "The formation energy is relative to bcc Rb, bcc K, Mo's fitted energy and F₂'s fitted energy.", "A real form can lie above another if it is made at high pressure or temperature. DFT can also misrank two forms, as r²SCAN puts rutile above anatase, and hcp Co above bcc.", "The gap in r²SCAN+U may be too narrow, but a U on Mo or W can also open a gap in a crystal that is really a metal.", "r²SCAN+U can choose the wrong magnetic order, or give one to a crystal that really has none."], "caution": "Some of these results are doubtful; see the notes after them.", "values": {"formation_energy_eV_per_atom": -2.992, "energy_above_hull_meV_per_atom": 12, "band_gap_eV": 3.88, "gap_is_direct": false, "least_direct_gap_eV": 4.0, "density_g_per_cm3": 3.72, "volume_Å3_per_atom": 18.73, "magnetic_order": "ferromagnetic", "kind_of_order_is_decided_in_this_method": false, "net_moment_μB_per_formula_unit": 3.0, "dimensions_of_bonding": 3, "is_polar": false, "nearest_neighbours_Å": {"Mo–F": 2.06, "K–F": 2.48, "Rb–F": 3.22}, "neighbours": {"Rb": "12 F at 3.22 Å [RbF₁₂ cuboctahedron]", "K": "6 F at 2.48 Å [KF₆ octahedron]", "Mo": "6 F at 2.06 Å [MoF₆ octahedron]", "F": "1 Mo at 2.06 Å, 1 K at 2.48 Å and 4 Rb at 3.22 Å"}, "shortest_distances_of_other_pairs_Å": {"Rb–K": 3.93, "Rb–Mo": 3.93}, "lowest_mixture_of_other_formulas": [{"formula": "Rb3MoF6", "space_group": "P2_1/c", "share_of_atoms": 0.667, "formation_energy_eV_per_atom": -2.983, "structure_is_from": "Alexandria"}, {"formula": "K3MoF6", "space_group": "P2_1/c", "share_of_atoms": 0.333, "formation_energy_eV_per_atom": -3.003, "structure_is_from": "our own calculations"}], "energy_above_that_mixture_meV_per_atom": -2}, "measured": ["Measured: density 3.92 g/cm³ (elpasolite, powder).", "Measured: volume 17.69 Å³/atom (diffraction)."], "structure": {"cell": {"a": 9.083}, "sites": [["Rb", "8c", 0.25, 0.25, 0.25], ["K", "4a", 0, 0, 0], ["Mo", "4b", 0.5, 0.5, 0.5], ["F", "24e", 0.2735, 0, 0]], "relaxed_in": "r²SCAN+U (U = 2.7 eV on Mo)", "before_relaxation": {"source": "a calculated one from the Materials Project", "space_group": "Fm-3m", "cell": {"a": 9.276}, "sites": [["Rb", "8c", 0.25, 0.25, 0.25], ["K", "4a", 0, 0, 0], ["Mo", "4b", 0.5, 0.5, 0.5], ["F", "24e", 0.2737, 0, 0]]}}, "notes_on_the_results": {"notes": ["Another state ties with parallel spins, which are shown by convention.", "The lowest orders that were compared lie within 1 meV per magnetic atom of each other, so in this method the crystal would order only below about 10 K, if at all, unless other pairs of spins couple more strongly.", "The crystal lies 12 meV per atom above another structure of this formula, one from our own calculations in space group I4/m. That structure has a formation energy of −3.003 eV per atom and 18.5 Å³ per atom, and is listed with 10 atoms in its primitive cell. On its own mesh of k-points, that structure's gap is 4.1 eV in r²SCAN+U (a full calculation may find another magnetic order, and a gap that differs by about 1 eV).", "The relaxed crystal is itself among the listed phases, one from the Materials Project, and the Materials Project or the COD lists a sample in its space group.", "The magnetic order is undecided, since the lowest states are too close to rank with confidence.", "The gap depends on the order: in r²SCAN+U and on the same k-points, another state, with opposed spins and no net moment, has a gap that is 0.08 eV wider.", "Occupations of the d shells' natural orbitals, out of 1 for each spin, with U = 2.7 eV on Mo: Mo, majority 0.99 × 3, 0.23 × 2 and minority 0.21 × 2, 0.10 × 3.", "The band gap is indirect, from W to Γ. Both edges of the gap belong to the majority spin. The least direct gap within one spin lies at Γ."]}, "run_times": {"relaxation_and_ground_state": ["The learned potential PET-MAD, first guess at the structure, which DFT may not use (10 atoms): 9 s on 4 vCPUs (AMD EPYC).", "r²SCAN+U single point, 5 runs (spin-polarised): from 10 s (10 atoms, 4×4×4 k-mesh, light settings) to 17 s (20 atoms, 32 k-points, light settings) on 4 vCPUs (AMD EPYC), summing to 70 s.", "r²SCAN+U single point (20 atoms, 108 k-points, spin-polarised): 12 s on 16 vCPUs (AMD EPYC).", "r²SCAN+U relaxation (10 atoms, 4×4×4 k-mesh, spin-polarised, 5 steps): 17 s on 4 vCPUs (AMD EPYC).", "r²SCAN+U single point (10 atoms, 4×4×4 k-mesh, light settings): 5 s on 4 vCPUs (AMD EPYC).", "r²SCAN+U single point with band energies, 2 runs (10 atoms, 6×6×6 k-mesh, spin-polarised): 16 s (bands at 13 k-points) and 25 s (bands at 33 k-points) on 4 vCPUs (AMD EPYC).", "Together these used 13 vCPU-minutes."]}}